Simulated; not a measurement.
{"formula": "HfNiPtIn", "space_group": "F-43m", "property": "Bader charges", "method": {"name": "r²SCAN, with Bader's analysis of the density", "program": "our DFT code", "known_error": "In our tests on over 100 crystals, our DFT code's and VASP's mean charges of an element differed by 0.01 e in the median, and by about 0.3 e at most, in perchlorates, where our DFT code's match a calculation with all the electrons."}, "notes": ["A Bader charge is not an oxidation state: in a salt it's usually smaller, and in an alloy it also counts how the atoms share the space.", "Our own script averages the atoms' charges, and gives any maximum of the density on a bond between two like atoms of a non-metal or metalloid to those atoms.", "Electrons between the atoms, as in an electride, count as an atom's unless the density has a maximum there.", "The values leave out spin–orbit coupling."], "values": {"mean_charges_e": {"Hf": 1.74, "Ni": -0.55, "Pt": -1.62, "In": 0.43}, "mean_basin_volumes_Å3": {"Hf": 13.1, "Ni": 14.8, "Pt": 22.3, "In": 16.1}}, "structure": {"cell": {"a": 6.427}, "sites": [["Hf", "4a", 0, 0, 0], ["Ni", "4c", 0.25, 0.25, 0.25], ["Pt", "4d", 0.75, 0.75, 0.75], ["In", "4b", 0.5, 0.5, 0.5]], "relaxed_in": "r²SCAN", "starting_structure": "a calculated one from the Open Quantum Materials Database"}, "ground_state": {"method": "r²SCAN", "program": "our DFT code", "energy_above_hull_meV_per_atom": 80, "magnetic_order": "none"}, "run_times": {"this_property": ["Our DFT code, r²SCAN single point with Bader charges (4 atoms, 15×15×15 k-mesh): 20 s on 4 vCPUs (AMD EPYC)."]}}